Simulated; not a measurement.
{"fragment": "F", "formula": "F", "covered_by": "Si*, 12 in the cell, or 8.8 a nm²", "face": "C54-TiSi₂(111)", "about": "Part of a network of reactions for the thermal atomic layer deposition of TiSi2 on itself. The slab was cut from the crystal at rev-vdW-DF2's lattice (a = 4.805, b = 8.267, c = 8.541 Å), and is 6.9 Å thick, with its lowest 42% of atoms held and Si outermost. In rev-vdW-DF2 it had the lowest surface energy of 26 endings of 9 low-index faces that aren't polar, each in its smallest cell, at chemical potentials midway between those of the film's equilibria with its two neighbouring solids. In rev-vdW-DF2's tests of this slab with Cl, CO and an adatom, a finer k-mesh than the energies' moved an energy of adsorption by up to 0.01 eV (1.1%), a wider cell (where the site was the same) by 0.006 eV (0.5%), and more held layers by 0.04 eV (3.5%), where the percentages are of those energies' mean size. The film is taken to be this form of the crystal, though it may grow in another, or be amorphous.", "method": "Plane-wave PAW DFT in our DFT code. rev-vdW-DF2 made the structures and vibrations, from starts that learned potentials proposed, and r²SCAN+rVV10, optB88-vdW and RPBE are single points on those structures. optB88-vdW is close kin to rev-vdW-DF2, so their agreement shows little. RPBE has no dispersion, so it binds large fragments too weakly, to the slab and to each other. A star marks what is adsorbed. Energies are electronic, with no zero-point energy unless they say so. PET-MAD ran with D3 dispersion. The slab is Ti24Si48, with its lowest 30 atoms held, in a cell of 1.36 nm² by 22.5 Å, with a dipole correction. Its k-mesh is 2×2 shifted for structures and 3×3 for energies, which are extrapolated from a Gaussian smearing of 0.2 eV. Each energy had a search for lower electronic states. rev-vdW-DF2's also tested for a magnet, and the other methods have spin only where it found one. In a bond or a structure the slab's atoms are marked (s) and the layer's (l), and z is from the slab's highest atom under the layer alone. Atoms count as bonded within 1.22 times the sum of their covalent radii plus 0.1 Å, and hollows of different stacking aren't told apart. Wavenumbers are with the slab held still, so by the reduced mass the stretch of a bond to one of its atoms is too low, by up to about half where that atom is much the lighter. The layer is held still too, so the stretch of a heavy atom's bond to one of its light atoms can be several times too low. The layer serves as the surface. Its atoms stay near their places in the lowest arrangement found in which all touch the slab, and none of the slab's moves by over about 1.8 Å. Each energy is taken against that layer alone. Whatever the equation names is added to the whole layer. Whether such a layer would form, or last at a process's temperature, isn't tested here.", "the_layer_alone_in_rev-vdW-DF2": {"copies_by_their_bonds": {"Si to 4 Si and 2 Ti": 6, "Si to 2 Si and 1 Ti": 6}, "contacts_of_bonding_length_between_copies": {"Si–Si": 12}, "it_rebuilds_the_face": "It moves atoms of the slab by up to about 1.2 Å."}, "known_errors": ["Against 9 binding energies of H, O and small molecules on Ru, Rh and Ir, derived from measurements, the mean absolute error was 0.33 eV (29% of the mean size) in rev-vdW-DF2, 0.49 (43%) in r²SCAN+rVV10, 0.33 (29%) in optB88-vdW and 0.29 (25%) in RPBE. In rev-vdW-DF2, all of them were too strong. RPBE's error is mostly that of NH₃ and two alkanes, which it binds too weakly or not at all. In rev-vdW-DF2, 7 differences between them of over 0.2 eV (0.61 on average) were 25% off, and 100% had the right sign. So rev-vdW-DF2 missed our pass mark (0.2 eV and 25%, with differences under 50% off and 85% right in sign). Trends between faces are barely tested. No measured case had a halogen, a precursor or a large ligand, or was on Mo or a compound.", "That check is of clean faces. Among spectators only two values were checked, water's binding among O on Ru and CO's barrier to burning among O on Rh (with 0.44 of a layer, against the measured 0.5), and the mean absolute error was 0.18 eV (20% of the mean size) in rev-vdW-DF2, 0.33 (37%) in r²SCAN+rVV10, 0.18 (21%) in optB88-vdW and 0.27 (30%) in RPBE. These are too few for a pass.", "A lower arrangement may exist. A fragment that is no step's reactant has seldom had such a start.", "Of 161 random states and tops on covered faces, a search twice as long from another seed found one lower by over 0.1 eV for 29 (18%), by 1.12 eV at most, and only a higher one for 25. It found one for 1 of the 2 that had none.", "In 14 random cases with no spin in the narrower cells, VASP's r²SCAN+rVV10 gave the saddles' heights over their two ends within 0.008 eV of this program's on average (1.0% of their mean size), and 0.04 eV at worst."], "search": "The learned potential PET-MAD relaxed 32 starts. Another learned potential relaxed the lowest again, with more starts. DFT relaxed 2 of the proposed structures.", "reaction": "F(g) → F*", "its_energy_eV": {"covered": {"rev-vdW-DF2": -5.05, "r²SCAN+rVV10": -4.96, "optB88-vdW": -5.01, "RPBE": -4.64, "range": "0.41 eV, 8% of their mean size (0.09 eV without RPBE)", "signs": "agree"}, "clean": {"rev-vdW-DF2": -5.02, "r²SCAN+rVV10": -4.85, "optB88-vdW": -5.01, "RPBE": -4.68}}, "rise_from_the_clean_face_eV": {"rev-vdW-DF2": -0.03, "r²SCAN+rVV10": -0.12, "optB88-vdW": 0.0, "RPBE": 0.03, "range": "0.15 eV, of values near zero (0.12 eV without RPBE)", "signs": "too near zero to tell"}, "in_rev-vdW-DF2": {"bonded": "F to 1 Si", "bonded_on_the_clean_face": "F to 1 Si", "bonds_to_the_slab_Å": {"F1–Si(l)": [1.62]}, "bader_charge_e": -0.86, "work_function_eV": {"the_layer_alone": 5.03, "with_it": 5.16}, "structure_Å": "F1 0.00 0.00 2.61; Si(l) 0.02 0.12 0.99"}, "run_times": ["a search for a fragment's layers with the learned potential PET-MAD (102 atoms): 2,171 s on 16 vCPUs (AMD EPYC).", "anneals by molecular dynamics, and relaxations with a learned potential, and not DFT (84 atoms): 143 s on one shared H100.", "relaxations with a learned potential, and not DFT, 2 runs (84 to 85 atoms): 1 to 7 s each on one shared H100.", "rev-vdW-DF2 relaxation of a slab in our DFT code, 4 runs (84 to 85 atoms): 56 to 160 s each on 16 vCPUs (AMD EPYC, Intel Xeon).", "rev-vdW-DF2 single point on a slab in our DFT code, with a search for lower electronic states, 3 runs (84 to 85 atoms): 39 to 283 s each on 16 vCPUs (AMD EPYC, Intel Xeon).", "a search for a fragment's poses with the learned potential PET-MAD (85 atoms): 69 s on 16 vCPUs (Intel Xeon).", "r²SCAN+rVV10 single point on a slab in our DFT code, with a search for lower electronic states, 2 runs (84 to 85 atoms): 117 to 120 s each on 16 vCPUs (AMD EPYC).", "optB88-vdW single point on a slab in our DFT code, with a search for lower electronic states, 2 runs (84 to 85 atoms): 49 to 62 s each on 16 vCPUs (AMD EPYC, Intel Xeon).", "RPBE single point on a slab in our DFT code, with a search for lower electronic states, 2 runs (84 to 85 atoms): 23 to 39 s each on 16 vCPUs (AMD EPYC).", "rev-vdW-DF2 force constants of an adsorbate by finite differences in our DFT code (85 atoms): 83 s on 16 vCPUs (AMD EPYC)."]}